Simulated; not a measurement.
{"formula": "Mg2ZnBN3", "space_group": "P6_3/mmc", "property": "elastic stiffness", "method": {"name": "r²SCAN, from the stresses under strains of about 1% with the atoms relaxed, at 0 K", "program": "dft", "known_error": "In our tests of r²SCAN on semiconductors and insulators without moments, the bulk modulus was typically 6% from the measured one (167 crystals), and the shear modulus 4%, mostly too high (57)."}, "notes": ["The constants are the independent ones, in Voigt's notation, with x along a and y in the plane of a and b.", "The first three moduli are a polycrystal's, as Hill's means of Reuss's and Voigt's bounds, and they give the sound speeds and the Debye temperature. The hydrostatic bulk modulus is a single crystal's, in the limit of zero pressure. The minimum conductivity is Cahill's estimate of what vibrations alone would carry in the same solid fully disordered, at high temperature, and isn't the crystal's.", "An elastically stable crystal can still have unstable vibrations.", "The remaining notes are on the crystal's structure and ground state.", "The gap in r²SCAN is typically 20 to 30% too narrow, by our tests."], "values": {"bulk_modulus_GPa": 119, "shear_modulus_GPa": 44.8, "young_modulus_GPa": 119, "poisson_ratio": 0.33, "elastically_stable": true, "elastic_constants_GPa": {"C11": 193, "C12": 95.5, "C13": 59.2, "C33": 261, "C44": 27.4}, "density_g_per_cm3": 3.27, "hydrostatic_bulk_modulus_GPa": 119, "bulk_modulus_bounds_GPa": [119, 119], "shear_modulus_bounds_GPa": [40.2, 49.5], "universal_anisotropy_index": 1.2, "bulk_over_shear_modulus": 2.66, "young_moduli_along_x_y_z_GPa": [142, 142, 236], "linear_compressibilities_along_x_y_z_per_TPa": [2.96, 2.96, 2.49], "longitudinal_sound_speed_km_per_s": 7.39, "transverse_sound_speed_km_per_s": 3.7, "mean_sound_speed_km_per_s": 4.15, "debye_temperature_K": 538, "minimum_lattice_thermal_conductivity_W_per_m_K": 1.6}, "structure": {"cell": {"a": 3.444, "c": 16.479}, "sites": [["Mg", "4f", "1/3", "2/3", 0.1228], ["Zn", "2b", 0, 0, 0.25], ["B", "2a", 0, 0, 0], ["N", "2c", "1/3", "2/3", 0.25], ["N", "4e", 0, 0, 0.0811]], "relaxed_in": "r²SCAN", "starting_structure": "a calculated one, made by putting other elements into a structure from the Materials Project or the Crystallography Open Database and relaxing it with the learned potential PET-OMat"}, "ground_state": {"method": "r²SCAN", "program": "dft", "energy_above_hull_meV_per_atom": 12, "magnetic_order": "none"}, "run_times": {"this_property": ["r²SCAN relaxation in a fixed cell for the elastic constants, 3 runs (14 atoms, 162 k-points): from 12 s (2 steps) to 16 s (4 steps) on 4 vCPUs (AMD EPYC), summing to 42 s.", "r²SCAN relaxation in a fixed cell for the elastic constants, 2 runs (14 atoms, 162 k-points, 4 steps): 12 to 15 s each on 16 vCPUs (AMD EPYC).", "Together these used 10 vCPU-minutes."]}}